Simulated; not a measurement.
{"formula": "Rb5AuAs2", "space_group": "P6_3/mmc", "property": "relaxed structure and formation energy", "method": {"name": "r²SCAN+rVV10", "program": "dft"}, "notes": ["A learned potential took the relaxation's first steps, and DFT finished it. No distortion of lower symmetry was looked for, except any that an order of spins or orbitals brings, so the crystal may be unstable against one.", "The values with spin–orbit coupling rest on a further run, with no atom moved. All the others leave it out.", "The hull is built from a list of measured and predicted phases of these elements, in the same method. Most of those were relaxed by a learned potential and then loosely by DFT, which in a few left the potential's cell as it was.", "In our tests the cohesive energies of 22 transition metals missed by 0.4 eV per atom on average, and a compound carries its elements' errors in proportion.", "A label such as Rb1 counts that element's sites, in the structure's order.", "The formation energy is relative to bcc Rb, fcc Au and grey As.", "Our list of phases has no other structure of this formula, so none was compared."], "caution": "Some of these results are doubtful; see the notes after them.", "structure": {"cell": {"a": 5.927, "c": 19.702}, "sites": [["Rb", "2c", "1/3", "2/3", 0.25], ["Rb", "4e", 0, 0, 0.1512], ["Rb", "4f", "1/3", "2/3", 0.0492], ["Au", "2d", "1/3", "2/3", 0.75], ["As", "4f", "1/3", "2/3", 0.6236]], "relaxed_in": "r²SCAN+rVV10", "before_relaxation": {"source": "a calculated one, made by putting other elements into a structure from the Materials Project or the Crystallography Open Database and relaxing it with the learned potential PET-OMat", "space_group": "P6_3/mmc", "cell": {"a": 6.062, "c": 20.066}, "sites": [["Rb", "2c", "1/3", "2/3", 0.25], ["Rb", "4e", 0, 0, 0.1481], ["Rb", "4f", "1/3", "2/3", 0.0484], ["Au", "2d", "1/3", "2/3", 0.75], ["As", "4f", "1/3", "2/3", 0.6241]]}}, "values": {"formation_energy_eV_per_atom": -0.519, "energy_above_hull_meV_per_atom": 0, "cohesive_energy_eV_per_atom": 2.28, "band_gap_eV": 0.41, "gap_is_direct": false, "least_direct_gap_eV": 0.6, "density_g_per_cm3": 4.29, "volume_Å3_per_atom": 37.46, "magnetic_order": "none", "formation_energy_with_spin_orbit_eV_per_atom": -0.518, "band_gap_with_spin_orbit_eV": 0.41, "least_direct_gap_with_spin_orbit_eV": 0.49, "dimensions_of_bonding": 3, "is_polar": false, "nearest_neighbours_Å": {"Au–As": 2.49, "Rb–As": 3.4, "Rb–Au": 3.42}, "neighbours": {"Rb1": "3 Au at 3.42 Å and 8 Rb (6 at 3.94 and 2 at 3.96 Å)", "Rb2": "3 As at 3.46 Å, 7 Rb (1 at 3.89, 3 at 3.94 and 3 at 3.97 Å) and 3 Au at 3.94 Å", "Rb3": "4 As (1 at 3.40 and 3 at 3.72 Å) and 7 Rb (3 at 3.93, 1 at 3.96 and 3 at 3.97 Å) [RbAs₄ tetrahedron, angles 106 to 113°]", "Au": "2 As at 2.49 Å (180° apart) and 3 Rb at 3.42 Å", "As": "1 Au at 2.49 Å and 7 Rb (1 at 3.40, 3 at 3.46 and 3 at 3.72 Å) [AsAuRb₇ cube]"}, "lowest_mixture_of_other_formulas": [{"formula": "Rb2AuAs", "space_group": "Cmcm", "share_of_atoms": 0.5, "formation_energy_eV_per_atom": -0.584, "structure_is_by_analogy": true}, {"formula": "Rb3As", "space_group": "P6_3cm", "share_of_atoms": 0.5, "formation_energy_eV_per_atom": -0.42, "structure_is_by_analogy": true}], "energy_above_that_mixture_meV_per_atom": -17}, "notes_on_the_results": {"notes": ["With a gap as narrow as this crystal's, r²SCAN+rVV10 can put the wrong valley lowest, as it does in Ge.", "In a separate calculation of its elastic constants at 0 K, a strain lowered the structure's energy, so it came out mechanically unstable. These values are for it undistorted.", "The relaxed crystal is itself among the listed phases, one built by analogy with a form of K₅AuAs₂.", "No moments survive from a start with parallel spins.", "The band gap is indirect, from M to Γ. The least direct gap lies at Γ.", "In r²SCAN+rVV10, a gap as narrow as this crystal's is often half the real one, or less."], "on_the_method": {"known_error": "On compounds with a large volume per atom in our tests, it missed measured formation enthalpies by 0.06 eV per atom and volumes by 1.7% on average. Its competing phases and elements may have used any of our builds. Put on one zero, their energies agreed within 0.13 meV per atom in nine of ten, but about one magnetic run in fifty ended in another state."}}, "run_times": {"relaxation_and_ground_state": ["The learned potential PET-MAD, first guess at the structure, which DFT may not use (16 atoms): 8 s on 4 vCPUs (AMD EPYC).", "r²SCAN+rVV10 single point, 3 runs (16 atoms): from 22 s (50 k-points) to 30 s (32 k-points, spin-polarised) on 4 vCPUs (Intel Xeon), summing to 80 s.", "r²SCAN+rVV10 relaxation, 2 runs (16 atoms): 7 s (50 k-points, 6 steps) and 8 s (98 k-points, 2 steps) on 16 vCPUs.", "r²SCAN+rVV10 single point with band energies, 2 runs (16 atoms, 54 k-points): 5 s (bands at 18 k-points) and 8 s (bands at 45 k-points) on 16 vCPUs (AMD EPYC).", "r²SCAN+rVV10+SOC single point with band energies (16 atoms, 50 k-points, bands at 9 k-points): 9 s on 16 vCPUs (AMD EPYC).", "Together these used 16 vCPU-minutes."]}}